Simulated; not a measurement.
{"formula": "In4Ga", "space_group": "P4/nbm", "property": "Bader charges", "method": {"name": "r²SCAN, with Bader's analysis of the density", "program": "our DFT code", "known_error": "In our tests on over 100 crystals, our DFT code's and VASP's mean charges of an element differed by 0.01 e in the median, and by about 0.3 e at most, in perchlorates, where our DFT code's match a calculation with all the electrons."}, "notes": ["A Bader charge is not an oxidation state: in a salt it's usually smaller, and in an alloy it also counts how the atoms share the space.", "Our own script averages the atoms' charges, and gives any maximum of the density on a bond between two like atoms of a non-metal or metalloid to those atoms.", "Electrons between the atoms, as in an electride, count as an atom's unless the density has a maximum there."], "values": {"mean_charges_e": {"In": 0.1, "Ga": -0.39}, "mean_basin_volumes_Å3": {"In": 26.3, "Ga": 21.6}}, "structure": {"origin_choice": 2, "cell": {"a": 6.454, "c": 6.09}, "sites": [["In", "8m", 0.0755, 0.9245, 0.2743], ["Ga", "2a", 0.25, 0.25, 0]], "relaxed_in": "r²SCAN", "starting_structure": "a calculated one from the Alexandria database"}, "ground_state": {"method": "r²SCAN", "program": "our DFT code", "energy_above_hull_meV_per_atom": 27, "magnetic_order": "none"}, "run_times": {"this_property": ["Our DFT code, r²SCAN single point with Bader charges (10 atoms, 360 k-points): 20 s on 4 vCPUs (AMD EPYC)."]}}